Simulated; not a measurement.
{"formula": "ScNb2C2", "space_group": "C2/c", "property": "relaxed structure and formation energy", "method": {"name": "r²SCAN", "program": "dft", "known_error": "On alloys and other crystals with few anions or none in our tests, it missed measured formation enthalpies by 0.05 eV per atom and volumes by 1.5% on average. Its competing phases and elements may have used any of our builds. Put on one zero, their energies agreed within 0.13 meV per atom in nine of ten, but about one magnetic run in fifty ended in another state."}, "notes": ["A learned potential took the relaxation's first steps, and DFT finished it. No distortion of lower symmetry was looked for, except any that an order of spins or orbitals brings, so the crystal may be unstable against one.", "The hull is built from a list of measured and predicted phases of these elements, in the same method. Most of those were relaxed by a learned potential and then loosely by DFT, which in a few left the potential's cell as it was.", "In our tests the cohesive energies of 22 transition metals missed by 0.4 eV per atom on average, and a compound carries its elements' errors in proportion.", "The states at the Fermi level are averaged over about 0.1 eV.", "A label such as Nb1 counts that element's sites, in the structure's order.", "The formation energy is relative to hcp Sc (ferromagnetic in r²SCAN, unlike the real metal; the moments lower that metal by about 40 meV per Sc atom), bcc Nb and graphite.", "Our list of phases has no other structure of this formula, so none was compared."], "structure": {"cell": {"a": 5.553, "b": 9.539, "c": 5.561, "beta": 110.42}, "sites": [["Sc", "4e", 0, 0.0814, 0.25], ["Nb", "4e", 0, 0.4401, 0.25], ["Nb", "4e", 0, 0.7559, 0.25], ["C", "8f", 0.2396, 0.4132, 0.002]], "relaxed_in": "r²SCAN", "before_relaxation": {"source": "a calculated one from the Alexandria database", "space_group": "C2/c", "cell": {"a": 5.581, "b": 9.572, "c": 5.575, "beta": 110.46}, "sites": [["Sc", "4e", 0, 0.0816, 0.25], ["Nb", "4e", 0, 0.4391, 0.25], ["Nb", "4e", 0, 0.7555, 0.25], ["C", "8f", 0.2409, 0.4134, 0.0026]]}}, "values": {"formation_energy_eV_per_atom": -0.643, "energy_above_hull_meV_per_atom": 57, "cohesive_energy_eV_per_atom": 7.07, "band_gap_eV": 0.0, "states_at_fermi_level_per_eV_per_atom": 0.37, "unenhanced_sommerfeld_coefficient_mJ_per_K2_per_mol_of_atoms": 0.86, "density_g_per_cm3": 6.13, "volume_Å3_per_atom": 13.8, "magnetic_order": "none", "dimensions_of_bonding": 3, "is_polar": false, "nearest_neighbours_Å": {"Nb–C": 2.1, "Sc–C": 2.28}, "neighbours": {"Sc": "4 C (2 at 2.28 and 2 at 2.34 Å), 10 Nb at 3.09 to 3.42 Å and 2 Sc at 3.18 Å", "Nb1": "4 C (2 at 2.10 and 2 at 2.24 Å), 7 Nb (3 at 3.01, 2 at 3.29 and 2 at 3.35 Å) and 5 Sc (2 at 3.09, 2 at 3.18 and 1 at 3.42 Å)", "Nb2": "4 C (2 at 2.20 and 2 at 2.24 Å), 7 Nb at 3.01 to 3.35 Å and 5 Sc (1 at 3.11, 2 at 3.18 and 2 at 3.24 Å)", "C": "4 Nb (1 at 2.10, 1 at 2.20 and 2 at 2.24 Å) and 2 Sc at 2.28 and 2.34 Å"}, "lowest_mixture_of_other_formulas": [{"formula": "Sc2Nb4C5", "space_group": "P-1", "share_of_atoms": 0.367, "formation_energy_eV_per_atom": -0.774, "structure_is_from": "our own calculations"}, {"formula": "Sc2NbC2", "space_group": "P-3m1", "share_of_atoms": 0.333, "formation_energy_eV_per_atom": -0.716, "structure_is_from": "our own calculations"}, {"formula": "Nb2C", "space_group": "Pnma", "share_of_atoms": 0.3, "formation_energy_eV_per_atom": -0.591, "structure_is_from": "the Materials Project"}], "energy_above_that_mixture_meV_per_atom": 57}, "notes_on_the_results": {"notes": ["Through its 4 C, Sc shares edges with 2 Sc and 3 Nb, and corners with 10 Nb. Through its 4 C, Nb1 shares edges with 2 Sc and 3 Nb, and corners with 4 Sc and 6 Nb (Nb–C–Nb 95 to 177°). Through its 4 C, Nb2 shares edges with 1 Sc and 3 Nb, and corners with 6 Sc and 6 Nb (Nb–C–Nb 95 to 177°).", "No lower state came from starting with parallel or opposed spins."]}, "run_times": {"relaxation_and_ground_state": ["The learned potential PET-MAD, first guess at the structure, which DFT may not use (10 atoms): 10 s on 4 vCPUs (AMD EPYC).", "r²SCAN single point, 4 runs (10 atoms): from 8 s (4×4×4 k-mesh, spin-polarised) to 13 s (288 k-points, light settings) on 4 vCPUs (AMD EPYC), summing to 42 s.", "r²SCAN single point, 9 runs: from 5 s (10 atoms, 252 k-points, spin-polarised, light settings) to 23 s (20 atoms, 144 k-points, spin-polarised, light settings) on 16 vCPUs (AMD EPYC), summing to 1.7 min.", "r²SCAN relaxation (10 atoms, 256 k-points, 5 steps): 10 s on 16 vCPUs (AMD EPYC).", "r²SCAN single point with band energies (10 atoms, 288 k-points, bands at 452 k-points): 10 s on 16 vCPUs (AMD EPYC).", "Together these used 36 vCPU-minutes."]}}